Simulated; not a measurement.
{"formula": "Ag2BeSnSe4", "space_group": "I-4", "property": "lattice thermal conductivity", "of": {"temperature_K": 300}, "method": {"name": "the phonons' Boltzmann equation with three-phonon, four-phonon and isotope scattering, and wave-like tunnelling between branches, on forces from r²SCAN+rVV10", "program": "The DFT code, phono3py 4.13 and FourPhonon 1.3, with our own scripts for the force constants", "known_error": "In our test of r²SCAN near 300 K on 7 crystals with such strongly damped phonons, it was typically a factor of 1.4 from the measured value, and mostly too low."}, "notes": ["The crystal is taken as perfectly ordered, and any mixing of its elements on one kind of site, as in a solid solution, would usually lower the conductivity, and greatly if their masses differ widely.", "The conductivity is a mean over directions, for the perfect lattice as it is at 0 K, whether or not that survives to this temperature.", "The force constants were fitted to the forces in 178 randomly displaced supercells, with Born charges found by perturbation theory with r²SCAN.", "The strongest bonds set the cubic forces' share, which says little of a loosely held atom.", "The carriers' medians are weighted by the heat that each mode carries, and that of the free path needn't be the product of the other two. These medians follow whichever modes still carry the heat, so more scattering can raise them.", "Branches are counted from the lowest at each wavevector.", "The phonons' mesh has 1,210 wavevectors, and a listed mode's share of the heat is that of all its equivalent wavevectors together. The modes nearest Γ also stand for the longer waves that the mesh misses, so their shares, and those of the lowest frequencies, depend on the mesh. The four-phonon rates are sampled at random, so the lifetime and share of a mode that is scattered mostly that way can be far off.", "Tunnelling between branches is in the conductivity, and is left out of the shares of the heat and of the medians.", "The grains' walls are taken to scatter every phonon. The values by axis within one grain have the bulk crystal's tunnelling.", "An element's sites are numbered in the order in which the structure lists them.", "Wavevectors q are in the reciprocal axes of the conventional cell.", "The values leave out spin–orbit coupling.", "The remaining notes are on the crystal's structure and ground state.", "r²SCAN+rVV10 puts Cu's and Ag's filled d levels too high, so such a compound's gap is typically 0.6 to 1.1 eV too narrow, and can close."], "caution": "Some of these results are doubtful; see the notes after them.", "values": {"conductivity_W_per_m_K": 0.7, "conductivity_by_axis_W_per_m_K": {"a": 0.77, "b": 0.77, "c": 0.56}, "isotopically_pure_conductivity_W_per_m_K": 0.71, "conductivity_in_100_nm_grains_W_per_m_K": 0.59, "conductivity_by_axis_within_one_100_nm_grain_W_per_m_K": {"a": 0.65, "b": 0.65, "c": 0.48}, "frequency_below_which_heat_is_carried_in_100_nm_grains_cm-1": {"50%": 36, "90%": 87}, "percent_of_heat_by_the_lowest_three_branches_in_100_nm_grains": 49, "lattice_thermal_diffusivity_mm2_per_s": 0.44, "isochoric_heat_capacity_MJ_per_m3_K": 1.59, "heat_carriers": {"median_free_path_nm": 7.1, "median_speed_km_per_s": 1.3, "median_lifetime_ps": 5.3, "percent_of_heat_capacity_that_carries_half_the_heat": 1.2}, "frequency_below_which_heat_is_carried_cm-1": {"50%": 32, "90%": 78}, "percent_of_heat_by_frequency_cm-1": {"0 to 20": 28, "20 to 40": 37, "40 to 60": 18, "60 to 80": 7, "80 to 100": 4, "100 to 120": 0, "120 to 140": 2, "over 140": 4}, "percent_of_heat_by_branch": {"1": 18, "2": 23, "3": 15, "4": 7, "5": 17, "6": 4, "7 to 24": 15}, "modes_that_carry_the_most_heat": [{"branch": 2, "at": "q = (1/11, 0, 0)", "equivalent_wavevectors": 4, "frequency_cm-1": 10, "speed_km_per_s": 2.0, "lifetime_ps": 100, "percent_of_heat": 8.2}, {"branch": 1, "at": "q = (1/11, 0, 1/5)", "equivalent_wavevectors": 8, "frequency_cm-1": 11, "speed_km_per_s": 1.3, "lifetime_ps": 49, "percent_of_heat": 3.4}, {"branch": 3, "at": "q = (1/11, 0, 0)", "equivalent_wavevectors": 4, "frequency_cm-1": 19, "speed_km_per_s": 3.6, "lifetime_ps": 12, "percent_of_heat": 3.3}, {"branch": 3, "at": "q = (0, 0, 1/5)", "equivalent_wavevectors": 2, "frequency_cm-1": 21, "speed_km_per_s": 3.2, "lifetime_ps": 24, "percent_of_heat": 3.3}, {"branch": 5, "at": "q = (1/11, 1/11, 1/5)", "equivalent_wavevectors": 8, "frequency_cm-1": 38, "speed_km_per_s": 3.0, "lifetime_ps": 6.8, "percent_of_heat": 2.1}, {"branch": 1, "at": "q = (1/11, 1/11, 1/5)", "equivalent_wavevectors": 8, "frequency_cm-1": 14, "speed_km_per_s": 1.4, "lifetime_ps": 29, "percent_of_heat": 1.9}, {"branch": 5, "at": "q = (1/11, 1/11, 0)", "equivalent_wavevectors": 4, "frequency_cm-1": 29, "speed_km_per_s": 3.2, "lifetime_ps": 9.6, "percent_of_heat": 1.8}, {"branch": 5, "at": "q = (1/11, 0, 1/5)", "equivalent_wavevectors": 8, "frequency_cm-1": 32, "speed_km_per_s": 2.7, "lifetime_ps": 6.1, "percent_of_heat": 1.8}], "heat_capacity_weighted_anharmonic_linewidth_percent_of_frequency": 4.6, "cubic_forces_at_classical_thermal_displacements_percent_of_harmonic": 22, "four_phonon_percent_of_heat_carrying_phonons_scattering": 36, "tunnelling_percent_of_conductivity": 16}, "structure": {"cell": {"a": 5.965, "c": 10.844}, "sites": [["Ag", "2a", 0, 0, 0], ["Ag", "2c", 0, 0.5, 0.25], ["Be", "2b", 0, 0, 0.5], ["Sn", "2d", 0, 0.5, 0.75], ["Se", "8g", 0.2159, 0.227, 0.6127]], "relaxed_in": "r²SCAN+rVV10", "starting_structure": "a calculated one from the Alexandria database"}, "ground_state": {"method": "r²SCAN+rVV10", "program": "dft", "energy_above_hull_meV_per_atom": 15, "magnetic_order": "none"}, "notes_on_the_results": {"notes": ["The conductivity would be 62% higher without four-phonon scattering, and 2% lower in the relaxation-time approximation.", "Our own correction for the longest sound waves, which phono3py's mesh samples poorly, gives 10% of the conductivity.", "Tunnelling isn't calculated again for the mean values without four-phonon scattering, with one isotope of each element and in grains, but is held at 0.11 W/(m K).", "By the fitted force constants, the lowest optical mode at Γ is 23 cm⁻¹, moving the atoms mostly perpendicular to c, with 65% of its kinetic energy on Ag (33% on Ag1 and 31% on Ag2) and 32% on Se; and the lowest mode of the waves that double the cell, at the zone-boundary point q = (0, 0, 1), is 25 cm⁻¹, moving the atoms mostly perpendicular to c, with 67% of its kinetic energy on Ag (34% on Ag2 and 33% on Ag1) and 33% on Se. Under 40 cm⁻¹ the fit can be off by tens of cm⁻¹, and can hide a weak instability.", "At 300 K its phonons are strongly damped. Heat then also shifts their frequencies, which is left out, and can change the value by a third or more.", "A separate calculation of its harmonic spectrum, by frozen waves, found no imaginary mode at its own wavevectors."]}, "run_times": {"this_property": ["Drawing of randomly displaced supercells: 2 s on 4 vCPUs (AMD EPYC).", "r²SCAN+rVV10 single point, 144 runs: from 6 s (32 atoms, 2×2×2 k-mesh) to 40 s (40 atoms, 6 k-points) on 16 vCPUs, summing to 31 min.", "r²SCAN+rVV10 single point, 38 runs (24 atoms): from 15 s (9 k-points) to 30 s (12 k-points) on 4 vCPUs (AMD EPYC), summing to 14 min.", "r²SCAN DFPT permittivity and Born charges with their ground state (8 atoms, 128 k-points, 9×9×9 k-mesh for the density and further k-points of its own for the field's response): 70 s on 16 vCPUs (AMD EPYC).", "phono3py and FourPhonon, phonon Boltzmann transport with three-phonon scattering and randomly sampled four-phonon processes, after a fit of force constants to given forces (8 atoms, 1,210 three-phonon q-points): 2.4 min on 16 vCPUs (Intel Xeon).", "Together these used 10 vCPU-hours."]}}